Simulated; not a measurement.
{"formula": "MgAl2O4", "space_group": "Fd-3m", "property": "the elastic constants, and the bulk, shear and Young's moduli", "method": {"name": "small strains, starting from the crystal as relaxed in SCAN", "program": "VASP 6.6.1", "run_in": "SCAN", "as_run": ["VASP strained the relaxed crystal, in SCAN."], "in_general": "The cell is strained slightly along each independent direction, its atoms are relaxed, and the elastic constants are read from the stresses, in the ground state's own method and magnetic order. The moduli are Hill's means for a dense polycrystal at 0 K. They say how a perfect crystal gives at first, and nothing of when it yields or breaks. Our DFT code, VASP or ABINIT gives the forces and stresses, and our own scripts fit the constants to them. Outside our DFT code they also relax the atoms, and they correct VASP's stress for its cutoff."}, "notes": ["VASP strained the relaxed crystal, in SCAN."], "values": {"bulk_modulus_in_GPa": 206, "shear_modulus_in_GPa": 108, "Young's_modulus_in_GPa": 277}, "structure": {"origin_choice": 2, "cell": {"a": 8.063}, "sites": [["Mg", "8a", 0.125, 0.125, 0.125], ["Al", "16d", 0.5, 0.5, 0.5], ["O", "32e", 0.2635, 0.2635, 0.2635]], "relaxed_in": "SCAN", "starting_structure": "a measured one from the Crystallography Open Database"}, "notes_on_the_results": {"notes": ["Elastic constants in GPa (atoms relaxed under strains of about 1%): C₁₁ = 291, C₁₂ = 164, C₄₄ = 156.", "A polycrystal, by Hill's mean: bulk modulus 206 GPa, shear modulus 108 GPa, Young's modulus 277 GPa, Poisson's ratio 0.28."]}, "run_times": {"this_calculation": ["The learned potential PET-OMat, finite-difference Hessian to precondition DFT's relaxation, 3 runs (14 atoms): 16 to 17 s each on 4 vCPUs (AMD EPYC), summing to 50 s.", "VASP, SCAN relaxation in a fixed cell for the elastic constants, 2 runs (14 atoms, 5×5×5 k-mesh, 3 steps): 2.2 to 2.6 min each on 16 vCPUs.", "VASP, SCAN relaxation in a fixed cell for the elastic constants (14 atoms, 5×5×5 k-mesh, 1 step): 78 s on 4 vCPUs (AMD EPYC).", "Together these used 85 vCPU-minutes."]}}